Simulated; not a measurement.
{"title": "Selective deposition: Mo(cht)(CO)₃ [tricarbonyl(cycloheptatriene)molybdenum] on a layer of the inhibitor hexyne [3-hexyne] on bare W(110)", "layer": {"each_molecule_binds_by": "hexyne → C₆H₉* + ½ H₂", "molecules_in_the_full_cell": 5, "molecules_per_nm2": 3.4, "note": "The layer is taken as given here, whether or not it would form and last at a process's temperature."}, "notation": "A star marks what is bound to the surface, and an inhibitor's group is written as its formula in square brackets.", "series": [{"series": "Selective deposition: Mo(cht)(CO)₃ [tricarbonyl(cycloheptatriene)molybdenum] on a layer of hexyne [3-hexyne] on each surface", "what_changes": "the surface"}, {"series": "Selective deposition: each precursor on a layer of hexyne [3-hexyne] on bare W(110)", "what_changes": "the precursor"}, {"series": "Selective deposition: Mo(cht)(CO)₃ [tricarbonyl(cycloheptatriene)molybdenum] on a layer of each inhibitor on bare W(110)", "what_changes": "the inhibitor"}], "method": {"slab": "The slab was cut from the bulk crystal, with 4 atomic layers. The lowest 2 are held at the bulk's places. Its pattern was then repeated in a wider cell. Learned potentials proposed the layer's packing. For this record DFT relaxed all but the 42 held atoms of the slab's 159 (W₈₄C₃₀H₄₅), in a periodic cell of 12.94 by 12.94 Å at 118° (1.48 nm²) that is 30 Å high. Those atoms and that height are the full layer's.", "dft": "Plane-wave PAW DFT, with a cutoff of 540 eV (around which the plane waves fade out), a 2×2 mesh of k-points shifted from Γ by 0.5 and 0.5 of a step, Gaussian smearing of 0.2 eV and a dipole correction. Each gas is one molecule in a box, at the same cutoff. Structures were converged on r²SCAN+rVV10's own forces, to 0.05 eV/Å, or at worst 0.1, unless a doubt says otherwise, by our optimiser, in which a learned potential only chooses the next point. Each energy is then a single point with a search for lower electronic states, magnetic ones included. The values in optB88-vdW and rev-vdW-DF2 are such single points on r²SCAN+rVV10's structures, and not those methods' own minima or saddles.", "search": "The structures were proposed by the potential PET-MAD (PET-MAD-S 1.6, learned from r²SCAN without spin), with D3(BJ) added. For binding, the whole precursor was dropped on the layer from up to 32 starts, and the lowest were briefly annealed with the layer. A reaction's own start counts as bound too, unless the potential's way in to it has a hump that would hinder it. A lower start behind such a hump is noted, or listed as a reaction if it binds by over 1.8 eV. Each search's energies count from the lowest, in DFT, of a few forms of the layer alone, among them any lower one that it had itself made. These reactions were searched, unless a note says otherwise: the sort that is fastest on the clean face and up to two others, at the roomiest places that the layer leaves, and the likeliest of a few sorts of attack on the inhibitor. For each, the precursor was lowered into the layer from up to 32 starts, held with its bonds half made, and annealed. The lowest structures were climbed to saddles, or scanned along those bonds. Where the top was low, the precursor was also drawn back out by stages, to look for a higher point on its way in. DFT then converged the best path's top and its products, but didn't follow the path between them. A saddle has a negative curvature in DFT along the reacting bonds, and may have soft unstable motions besides. Where none was reached, the top is a structure that springs held, without the springs' energy, which can lie above or below the true saddle. Where the way in has a top too, the values are for the one whose free energy at 500 K is estimated to be higher, and each rate takes whichever is higher by its own method and temperature. A second learned potential also annealed some of the best structures, and its structure is used where DFT found that clearly lower. A lower pose or path, or another reaction altogether, may exist.", "states": "All of these are r²SCAN+rVV10's, unless a key names another method. An atom's number is its place in the cell, and a bonded neighbour is any atom within about 1.3 times the sum of the covalent radii, which at a saddle can be a mere contact. Energies count from the surface before the step, with any arriving gas far away. The dipole is the whole cell's, and is positive where its positive end is on top. The room above a site is the mean distance to the inhibitors' nearest heavy atom from points 1.5, 3 and 4.5 Å above it, each counted up to 6 Å. Positions are those of the precursor and the atoms that hold it, with the vacuum along +z.", "rates": "Rates are by transition-state theory, from each named method's energies on r²SCAN+rVV10's structures, with a value for each temperature. The spread is the range of the methods' logarithms. rev-vdW-DF2 and optB88-vdW are close kin, so their agreement shows little. Gases are ideal, with their translation, rigid rotation, symmetry number and spin. Estimated vibrations come from a rule of ours, which turns a gas's rigid motions into soft vibrations and is fitted to calculated ones, so their prefactors are only typical ones. On 919 calculated states, most of them outside that fit, it misses the free energy's thermal part by 12% on average (about 13-fold in a rate at 280 °C), and by far more with bulky ligands, so it's shifted to match a like calculated state where there is one. For a bulky precursor that is bonded or reacting on an insulator's layer, that shift instead comes from fits of ours to how tightly its structure is held, made on about 4,000 calculated states. With each face left out in turn, they miss those states' thermal part by 5% on average (about threefold in a rate at 250 °C). They're less sure in the most crowded states, and at a top that is no saddle. On a conductor's layer the same fits are used, and are less sure, since they were made on insulators. They're corrected there by half of their mean miss on the clean face, for that precursor or else for others. Every site is taken to cover 0.2 nm², to match the calculated one, to ignore its neighbours and to trap each molecule that strikes it while it's empty. Desorption follows from that by detailed balance. “At once” marks a constant over kT/h, about 10¹³ s⁻¹, where this theory fails and no spread is given. A reaction's rate is how fast an unreacted site is converted for good, if that were its only reaction. A product can fall back until its by-product leaves, or until a further step uses it up, which is assumed to take a second. Only the time that a site spends unreacted is counted, unless a reaction's note says otherwise, so a rate can exceed that step's. An H atom that splits off an arriving molecule on a metal is assumed not to return. The rate includes the wait for a molecule, so it can't exceed the collisions, and methods that all reach that limit may still differ on the barrier. Tunnelling, other conformers and a weakly bound molecule's free gliding are left out, so the spread isn't the whole error. These are single steps on an ideal face, and not rates of growth."}, "known_errors": ["This method's transition states missed our check against measurements: r²SCAN+rVV10 put 18 of 19, mostly of small molecules on silicon and metals, lower against the gas than experiments do, and was off by 0.38 eV on average (76% of their mean size, or 3.7 decades in a rate at 250 °C), and rev-vdW-DF2 by 0.30 eV (59%). A second check judged r²SCAN+rVV10's mean errors by pass marks that we fixed beforehand. Its measurements are mostly of small molecules, and its desorptions mostly of weakly bound ones, near 200 K. The 55 free-energy barriers to desorption from metals were 22% off, mostly too high, which passes, but is no better than guessing one value for all (rev-vdW-DF2 was 30% off, mostly too low, and misses). Without Au and Ag r²SCAN+rVV10's error is 32%, which would miss. The 31 on bare oxides and graphite were 18% off, which passes (rev-vdW-DF2 was 29% off, and misses). The 20 prefactors of desorption were 1.5 decades off, mostly too high, which only just passes, but is no better than guessing one value for all. The 16 free-energy barriers to a first reaction on metals were 26% off, mostly too low, which misses (rev-vdW-DF2 was 26% off, mostly too low, and misses). The 14 free-energy barriers to a layer's decomposition on metals were 51% off, mostly too high, which misses, and is no better than guessing one value for all (rev-vdW-DF2 was 50% off, and misses). The worst was four times too high, in a perfect layer that left its fragments no free site, and 3 more layers gave no value. The 10 chances that a precursor reacts at a collision were 4.2 decades off, too high in 8, which misses, and is no better than guessing one value for all (rev-vdW-DF2 was 4.0 decades off, too high in 8, and misses). About half of those references are our estimates from the dose that saturates a face, whereas the calculation is for its best site. The 12 chances that H₂ or CH₄ reacts at a collision with a metal were 1.6 decades off, too high in 12, which passes (rev-vdW-DF2 was 1.0 decades off, too high in 10, and passes). The 43 full layers' densities were 27% off, which misses. On metals the outcome was right for 42 of 43 molecules that react on heating, and 18 of 27 that leave whole, which misses. Another 5 of its slowest cases hadn't ended. No rate was checked for a precursor of Mo, Ru or Hf, on a native oxide, or for any precursor on a layer.", "The layer is one packing in a small periodic cell, on an ideal slab, and a missing molecule repeats in every cell. A real layer has a range of gaps, and boundaries and dirt, and can spread aside to make room. A co-reactant can also change it, as by hydrolysing a silane's remaining ligands. So these numbers don't say whether a real film grows. No barrier in a layer has been checked against a measurement.", "Forty cases on layers were searched again, from another seed and with twice the effort. In r²SCAN+rVV10, 76 bound states moved by 0.06 eV on average (5% of the binding), and three were lower by 0.2 to 0.9 eV. 126 reactions' tops moved by 0.15 eV (13% of their mean distance from the gas's level): 12 were lower by 0.2 to 1.3 eV, and 14 higher by 0.2 to 1.0. So the fastest rate at 250 °C moved over a hundredfold on 17 of 75 faces. Both searches share their potentials and their rules for sites, and can miss the same path.", "Outside the rates, energies are electronic ones, extrapolated to no smearing, with no zero-point, thermal or entropy terms and no spin–orbit coupling. They hold for this slab and coverage, and the slab's size wasn't varied for this case.", "These are calculated steps on ideal slabs, and no forecast of whether or where a film grows, even where the methods agree. A rule that we built on such steps called 22 of 50 published cases of selective deposition rightly (44%), where always saying “no selectivity” gets 25."], "on_the_full_layer": {"the_layer_alone": {"room_above_the_roomiest_site_Å": 2.6, "work_function_eV": 3.53, "dipole_e_Å": 1.24}, "binding": {"value": {"quantity": "adsorption energy of the whole precursor, which is negative where it binds", "eV": {"r²SCAN+rVV10": -0.63, "optB88-vdW": -0.74, "rev-vdW-DF2": -0.52}, "agreement": "The slab's 3 methods with dispersion agree on the sign, and span 0.22 eV, or 35% of r²SCAN+rVV10's value."}, "held_by": "no bond or hydrogen bond, going by distances", "shortest_distances_Å": {"its H to an inhibitor's H": 2.21}, "height_of_its_Mo_above_the_undisturbed_layer's_highest_heavy_atom_Å": 3.2, "bader_charge_of_the_bound_molecule_e": -0.01}, "reactions": [{"sort": "scission of one of its C–H bonds", "equation": "Mo(cht)(CO)₃ → C₁₀H₇MoO₃* + H*, by C–H scission"}, {"sort": "scission of its Mo–CO bond", "equation": "Mo(cht)(CO)₃ → Mo(cht)(CO)₂* + CO*"}], "not_searched": ["No attack on the inhibitor was searched, since none of the usual sorts suits it and this precursor."], "rates": {"celsius": [150, 250, 350], "gas_pressure_Pa": 10, "log10_collisions_with_a_site_per_second": [4.2, 4.1, 4.1], "the_whole_molecule": {"vibrations": "estimated", "entropy_of_adsorption_J_per_mol_K_at_250_C_and_1_bar": -192, "desorption": {"log10_prefactor_per_second_at_250_C": 17.9, "arrhenius_activation_energy_eV_at_250_C": {"r²SCAN+rVV10": 0.51, "optB88-vdW": 0.63}, "log10_rate_constant_per_second": {"r²SCAN+rVV10": [11.8, 13.0, "at once"], "rev-vdW-DF2": ["at once", "at once", "at once"], "optB88-vdW": [10.4, 11.9, 12.8]}}, "log10_share_of_sites_taken_if_it_did_not_react": {"r²SCAN+rVV10": [-7.6, -8.9, -9.7], "rev-vdW-DF2": [-8.9, -9.9, -10.5], "optB88-vdW": [-6.2, -7.7, -8.7], "spread": [2.7, 2.2, 1.8]}}, "reactions": [{"equation": "Mo(cht)(CO)₃ → C₁₀H₇MoO₃* + H*, by C–H scission"}, {"equation": "Mo(cht)(CO)₃ → Mo(cht)(CO)₂* + CO*"}]}}, "on_the_layer_with_one_molecule_missing": {"the_layer_alone": {"room_above_the_roomiest_site_Å": 3.5, "work_function_eV": 3.66, "dipole_e_Å": 1.14}, "binding": {"value": {"quantity": "adsorption energy of the whole precursor, which is negative where it binds", "eV": {"r²SCAN+rVV10": -0.77, "optB88-vdW": -0.86, "rev-vdW-DF2": -0.57}, "agreement": "The slab's 3 methods with dispersion agree on the sign, and span 0.29 eV, or 38% of r²SCAN+rVV10's value."}, "held_by": "bonding of its O to the face's W", "shortest_distances_Å": {"its O to the face's W": 2.31}, "height_of_its_Mo_above_the_undisturbed_layer's_highest_heavy_atom_Å": 1.2, "bader_charge_of_the_bound_molecule_e": -0.13, "notes_on_the_results": {"doubts": ["The whole precursor binds more strongly once it has entered between the inhibitors, which is listed as a reaction."]}}, "reactions": [{"sort": "scission of one of its C–H bonds", "equation": "Mo(cht)(CO)₃ → C₁₀H₇MoO₃* + H*, by C–H scission"}, {"sort": "scission of its Mo–CO bond", "equation": "Mo(cht)(CO)₃ → Mo(cht)(CO)₂* + CO*"}, {"sort": "the whole precursor's entry between the inhibitors, to bind there", "equation": "Mo(cht)(CO)₃ → Mo(cht)(CO)₃*, between the inhibitors"}], "not_searched": ["No attack on the inhibitor was searched, since none of the usual sorts suits it and this precursor."], "rates": {"celsius": [150, 250, 350], "gas_pressure_Pa": 10, "log10_collisions_with_a_site_per_second": [4.2, 4.1, 4.1], "the_whole_molecule": {"vibrations": "estimated", "entropy_of_adsorption_J_per_mol_K_at_250_C_and_1_bar": -208, "desorption": {"log10_prefactor_per_second_at_250_C": 18.8, "arrhenius_activation_energy_eV_at_250_C": {"r²SCAN+rVV10": 0.79, "optB88-vdW": 0.88}, "log10_rate_constant_per_second": {"r²SCAN+rVV10": [9.3, 11.1, 12.3], "rev-vdW-DF2": [11.7, "at once", "at once"], "optB88-vdW": [8.3, 10.3, 11.6], "spread": [3.4, null, null]}}, "log10_share_of_sites_taken_if_it_did_not_react": {"r²SCAN+rVV10": [-5.1, -7.0, -8.2], "rev-vdW-DF2": [-7.5, -8.9, -9.9], "optB88-vdW": [-4.1, -6.2, -7.5], "spread": [3.4, 2.7, 2.4]}}, "reactions": [{"equation": "Mo(cht)(CO)₃ → C₁₀H₇MoO₃* + H*, by C–H scission"}, {"equation": "Mo(cht)(CO)₃ → Mo(cht)(CO)₂* + CO*"}, {"equation": "Mo(cht)(CO)₃ → Mo(cht)(CO)₃*, between the inhibitors"}]}}, "run_times": ["annealing of the layer with the learned potential PET-MAD and D3(BJ), 2 runs (144 to 159 atoms): 554 to 580 s each on 16 vCPUs (AMD EPYC).", "search for the precursor's poses on the layer with the learned potential PET-MAD and D3(BJ), 2 runs (166 to 181 atoms): 685 to 1,319 s each on 16 vCPUs (AMD EPYC, Intel Xeon).", "search for the precursor's reaction in the layer with the learned potential PET-MAD and D3(BJ), 4 runs (166 to 181 atoms): 2,645 to 4,991 s each on 16 vCPUs (AMD EPYC, Intel Xeon).", "r²SCAN+rVV10 relaxation of a molecule in the DFT code, with the learned potential PET-MAD choosing the steps (22 atoms): 38 s on 16 vCPUs (AMD EPYC).", "r²SCAN+rVV10 single point of a molecule in the DFT code, with a search for lower electronic states (22 atoms): 77 s on 16 vCPUs (AMD EPYC).", "r²SCAN+rVV10 relaxation, with the learned potential PET-MAD choosing the steps, 19 runs (144 to 181 atoms): 57 to 1,807 s each on 16 vCPUs (AMD EPYC, Intel Xeon).", "anneals by molecular dynamics, and relaxations with a learned potential, and not DFT, 9 runs (166 to 181 atoms): 133 to 232 s each on one shared H100.", "r²SCAN+rVV10 single point, with a search for lower electronic states, 17 runs (144 to 181 atoms): 786 to 4,494 s each on 16 vCPUs (AMD EPYC, Intel Xeon).", "r²SCAN+rVV10 search for a saddle in the DFT code, with the learned potential PET-MAD choosing the steps, 5 runs (166 to 181 atoms): 541 to 3,649 s each on 16 vCPUs (AMD EPYC, Intel Xeon).", "r²SCAN+rVV10 held relaxation, with the learned potential PET-MAD choosing the steps, 5 runs (166 to 181 atoms): 313 to 653 s each on 16 vCPUs (AMD EPYC, Intel Xeon).", "rev-vdW-DF2 single point, with a search for lower electronic states, 16 runs (144 to 181 atoms): 512 to 2,731 s each on 16 vCPUs (AMD EPYC, Intel Xeon).", "optB88-vdW single point, with a search for lower electronic states, 16 runs (144 to 181 atoms): 530 to 3,930 s each on 16 vCPUs (AMD EPYC, Intel Xeon).", "rev-vdW-DF2 single point of a molecule in the DFT code, with a search for lower electronic states (22 atoms): 23 s on 16 vCPUs (AMD EPYC).", "optB88-vdW single point of a molecule in the DFT code, with a search for lower electronic states (22 atoms): 21 s on 16 vCPUs (AMD EPYC)."]}